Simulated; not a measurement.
{"formula": "Tl3Se2F", "space_group": "C2/c", "property": "Bader charges", "method": {"name": "r²SCAN+rVV10, with Bader's analysis of the density", "program": "our DFT code", "known_error": "In our tests on over 100 crystals, our DFT code's and VASP's mean charges of an element differed by 0.01 e in the median, and by about 0.3 e at most, in perchlorates, where our DFT code's match a calculation with all the electrons."}, "notes": ["Sites are numbered by element in the order of the structure's list, and are given only where an element's atoms differ by 0.05 e or more.", "A Bader charge is not an oxidation state: in a salt it's usually smaller, and in an alloy it also counts how the atoms share the space.", "Our own script averages the atoms' charges, and gives any maximum of the density on a bond between two like atoms of a non-metal or metalloid to those atoms.", "The values leave out spin–orbit coupling.", "The remaining notes are on the crystal's structure and ground state.", "Without spin–orbit coupling, a narrow gap in r²SCAN+rVV10 of a compound of Sb, Te, Hg or Tl can be too wide as well as too narrow."], "structure": {"cell": {"a": 12.233, "b": 6.973, "c": 7.477, "beta": 106.07}, "sites": [["Tl", "4e", 0, 0.056, 0.25], ["Tl", "8f", 0.1436, 0.415, 0.0071], ["Se", "8f", 0.1439, 0.139, 0.597], ["F", "4e", 0, 0.4067, 0.25]], "relaxed_in": "r²SCAN+rVV10", "starting_structure": "a calculated one from the Alexandria database"}, "values": {"mean_charges_e": {"Tl": 0.72, "Se": -0.68, "F": -0.8}, "charges_of_unlike_sites_e": {"Tl1": 0.85, "Tl2": 0.65}, "mean_basin_volumes_Å3": {"Tl": 26.0, "Se": 30.9, "F": 13.5}}, "ground_state": {"method": "r²SCAN+rVV10", "program": "our DFT code", "energy_above_hull_meV_per_atom": 38, "magnetic_order": "none"}, "run_times": {"this_property": ["Our DFT code, r²SCAN+rVV10 single point with Bader charges (12 atoms, 135 k-points): 12 s on 16 vCPUs (Intel Xeon)."]}}